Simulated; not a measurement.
{"series": "Ions by the loss of Me from SnMe2X2, in the gas", "what_changes": "the ligand X", "about": "These values are gathered from the members' own records, and the series may have further members that aren't given here. A pair of members is compared in the methods that have both. The methods disagree on it if two put it in opposite orders, each by more than any stated margin, and it's otherwise too close to tell if one is within that margin. Signs are counted likewise. A percentage is null where the mean size is within the margin. Agreement between methods doesn't show that they're right.", "quantities": [{"quantity": "the threshold at 0 K of dissociative attachment, with the electron on what is lost, in eV", "methods_and_checks": ["A threshold is the least energy that an electron has to bring for the parts at rest, with no barrier or resonance calculated, and a negative one means that the step gives out energy. Single points in PySCF, in a triple-zeta basis with diffuse functions (quadruple zeta for CCSD(T)), on ωB97X-D3(BJ) structures, with a shared spin–orbit shift and, unless the value is vertical, zero-point energy. A member may never have been made. Each ion has the lowest form that any start reached. Other isomers weren't searched for, and may lie lower. Thresholds of attachment aren't checked against measurements."], "members": [{"member": "e⁻ + SnH2Me2 → SnH2Me + CH3⁻ (X = H)", "ωB97M-V": 2.9, "PBE0-D3(BJ)": 2.94, "r²SCAN-D4": 2.81, "B2GP-PLYP-D3(BJ)": 2.95, "CCSD(T)": 2.91}, {"member": "e⁻ + SnMe2F2 → SnMeF2 + CH3⁻ (X = F)", "ωB97M-V": 2.9, "PBE0-D3(BJ)": 2.92, "r²SCAN-D4": 2.77, "B2GP-PLYP-D3(BJ)": 2.94, "CCSD(T)": 2.94}, {"member": "e⁻ + SnMe2Cl2 → SnMeCl2 + CH3⁻ (X = Cl)", "ωB97M-V": 2.87, "PBE0-D3(BJ)": 2.88, "r²SCAN-D4": 2.73, "B2GP-PLYP-D3(BJ)": 2.9, "CCSD(T)": 2.9}, {"member": "e⁻ + SnMe2Br2 → SnMeBr2 + CH3⁻ (X = Br)", "ωB97M-V": 2.81, "PBE0-D3(BJ)": 2.82, "r²SCAN-D4": 2.67, "B2GP-PLYP-D3(BJ)": 2.84, "CCSD(T)": 2.84}, {"member": "e⁻ + SnMe2I2 → SnMeI2 + CH3⁻ (X = I)", "ωB97M-V": 2.75, "PBE0-D3(BJ)": 2.75, "r²SCAN-D4": 2.6, "B2GP-PLYP-D3(BJ)": 2.76, "CCSD(T)": 2.76}, {"member": "e⁻ + SnMe2(NH2)2 → SnMe(NH2)2 + CH3⁻ (X = NH2, amido)", "ωB97M-V": 2.8, "PBE0-D3(BJ)": 2.79, "r²SCAN-D4": 2.61, "B2GP-PLYP-D3(BJ)": 2.82, "CCSD(T)": 2.83}, {"member": "e⁻ + SnMe2(OH)2 → SnMe(OH)2 + CH3⁻ (X = OH, hydroxo)", "ωB97M-V": 2.85, "PBE0-D3(BJ)": 2.87, "r²SCAN-D4": 2.7, "B2GP-PLYP-D3(BJ)": 2.88, "CCSD(T)": 2.9}, {"member": "e⁻ + SnMe2(OMe)2 → SnMe(OMe)2 + CH3⁻ (X = OMe, methoxo)", "ωB97M-V": 2.86, "PBE0-D3(BJ)": 2.85, "r²SCAN-D4": 2.68, "B2GP-PLYP-D3(BJ)": 2.88, "CCSD(T)": 2.9}], "agreement": {"margin": 0.05, "all methods": {"on_each_member's_sign": {"agree": 8, "disagree": 0}, "on_each_pair's_order": {"agree": 13, "disagree": 0, "too_close_to_tell": 15}}, "PBE0-D3(BJ) against ωB97M-V": {"on_each_member's_sign": {"agree": 8, "disagree": 0}, "on_each_pair's_order": {"agree": 13, "disagree": 0, "too_close_to_tell": 15}, "mean_difference": 0.01, "mean_absolute_difference_as_percent_of_the_mean_size": 0.5, "mean_absolute_difference_in_changes_between_members_as_percent_of_their_mean_size": 32.2}, "r²SCAN-D4 against ωB97M-V": {"on_each_member's_sign": {"agree": 8, "disagree": 0}, "on_each_pair's_order": {"agree": 13, "disagree": 0, "too_close_to_tell": 15}, "mean_difference": -0.146, "mean_absolute_difference_as_percent_of_the_mean_size": 5.1, "mean_absolute_difference_in_changes_between_members_as_percent_of_their_mean_size": 56.9}, "B2GP-PLYP-D3(BJ) against ωB97M-V": {"on_each_member's_sign": {"agree": 8, "disagree": 0}, "on_each_pair's_order": {"agree": 13, "disagree": 0, "too_close_to_tell": 15}, "mean_difference": 0.0287, "mean_absolute_difference_as_percent_of_the_mean_size": 1.0, "mean_absolute_difference_in_changes_between_members_as_percent_of_their_mean_size": 23.6}, "CCSD(T) against ωB97M-V": {"on_each_member's_sign": {"agree": 8, "disagree": 0}, "on_each_pair's_order": {"agree": 13, "disagree": 0, "too_close_to_tell": 15}, "mean_difference": 0.03, "mean_absolute_difference_as_percent_of_the_mean_size": 1.1, "mean_absolute_difference_in_changes_between_members_as_percent_of_their_mean_size": 26.4}}}, {"quantity": "the threshold at 0 K of dissociative ionisation, in eV", "methods_and_checks": ["A threshold is the least energy that an electron has to bring for the parts at rest, with no barrier or resonance calculated, and a negative one means that the step gives out energy. Single points in PySCF, in a triple-zeta basis with diffuse functions (quadruple zeta for CCSD(T)), on ωB97X-D3(BJ) structures, with a shared spin–orbit shift and, unless the value is vertical, zero-point energy. A member may never have been made. Each ion has the lowest form that any start reached. Other isomers weren't searched for, and may lie lower. The check that follows covers only the members that are marked as within it. On 16 measured thresholds of dissociative ionisation (of halomethanes, three hydrides and three carbonyls), ωB97M-V is off by a mean of 0.25 eV (2.1%), which passes the limit of 3% that was set beforehand, as do its trends."], "members": [{"member": "e⁻ + SnH2Me2 → SnH2Me⁺ + CH3 + 2 e⁻ (X = H)", "ωB97M-V": 10.02, "PBE0-D3(BJ)": 9.97, "r²SCAN-D4": 9.89, "B2GP-PLYP-D3(BJ)": 9.97, "CCSD(T)": 10.09}, {"member": "e⁻ + SnMe2F2 → SnMeF2⁺ + CH3 + 2 e⁻ (X = F)", "ωB97M-V": 11.29, "PBE0-D3(BJ)": 11.2, "r²SCAN-D4": 11.06, "B2GP-PLYP-D3(BJ)": 11.24, "CCSD(T)": 11.34}, {"member": "e⁻ + SnMe2Cl2 → SnMeCl2⁺ + CH3 + 2 e⁻ (X = Cl)", "ωB97M-V": 10.7, "PBE0-D3(BJ)": 10.59, "r²SCAN-D4": 10.48, "B2GP-PLYP-D3(BJ)": 10.62, "CCSD(T)": 10.73}, {"member": "e⁻ + SnMe2Br2 → SnMeBr2⁺ + CH3 + 2 e⁻ (X = Br)", "ωB97M-V": 10.44, "PBE0-D3(BJ)": 10.31, "r²SCAN-D4": 10.19, "B2GP-PLYP-D3(BJ)": 10.33, "CCSD(T)": 10.46}, {"member": "e⁻ + SnMe2I2 → SnMeI2⁺ + CH3 + 2 e⁻ (X = I)", "ωB97M-V": 10.1, "PBE0-D3(BJ)": 9.94, "r²SCAN-D4": 9.8, "B2GP-PLYP-D3(BJ)": 9.92, "CCSD(T)": 10.04}, {"member": "e⁻ + SnMe2(NH2)2 → SnMe(NH2)2⁺ + CH3 + 2 e⁻ (X = NH2, amido)", "ωB97M-V": 9.14, "PBE0-D3(BJ)": 9.03, "r²SCAN-D4": 8.92, "B2GP-PLYP-D3(BJ)": 9.04, "CCSD(T)": 9.19}, {"member": "e⁻ + SnMe2(OH)2 → SnMe(OH)2⁺ + CH3 + 2 e⁻ (X = OH, hydroxo)", "ωB97M-V": 10.12, "PBE0-D3(BJ)": 10.01, "r²SCAN-D4": 9.87, "B2GP-PLYP-D3(BJ)": 10.03, "CCSD(T)": 10.16}, {"member": "e⁻ + SnMe2(OMe)2 → SnMe(OMe)2⁺ + CH3 + 2 e⁻ (X = OMe, methoxo)", "ωB97M-V": 9.92, "PBE0-D3(BJ)": 9.79, "r²SCAN-D4": 9.64, "B2GP-PLYP-D3(BJ)": 9.77, "CCSD(T)": 9.91}], "agreement": {"margin": 0.05, "all methods": {"on_each_member's_sign": {"agree": 8, "disagree": 0}, "on_each_pair's_order": {"agree": 25, "disagree": 1, "too_close_to_tell": 2}}, "PBE0-D3(BJ) against ωB97M-V": {"on_each_member's_sign": {"agree": 8, "disagree": 0}, "on_each_pair's_order": {"agree": 25, "disagree": 0, "too_close_to_tell": 3}, "mean_difference": -0.111, "mean_absolute_difference_as_percent_of_the_mean_size": 1.1, "mean_absolute_difference_in_changes_between_members_as_percent_of_their_mean_size": 5.1}, "r²SCAN-D4 against ωB97M-V": {"on_each_member's_sign": {"agree": 8, "disagree": 0}, "on_each_pair's_order": {"agree": 25, "disagree": 1, "too_close_to_tell": 2}, "mean_difference": -0.235, "mean_absolute_difference_as_percent_of_the_mean_size": 2.3, "mean_absolute_difference_in_changes_between_members_as_percent_of_their_mean_size": 7.9}, "B2GP-PLYP-D3(BJ) against ωB97M-V": {"on_each_member's_sign": {"agree": 8, "disagree": 0}, "on_each_pair's_order": {"agree": 26, "disagree": 0, "too_close_to_tell": 2}, "mean_difference": -0.101, "mean_absolute_difference_as_percent_of_the_mean_size": 1.0, "mean_absolute_difference_in_changes_between_members_as_percent_of_their_mean_size": 7.5}, "CCSD(T) against ωB97M-V": {"on_each_member's_sign": {"agree": 8, "disagree": 0}, "on_each_pair's_order": {"agree": 26, "disagree": 0, "too_close_to_tell": 2}, "mean_difference": 0.0238, "mean_absolute_difference_as_percent_of_the_mean_size": 0.4, "mean_absolute_difference_in_changes_between_members_as_percent_of_their_mean_size": 6.5}}}, {"quantity": "the threshold at 0 K of dissociative attachment, with the electron on what remains, in eV", "methods_and_checks": ["A threshold is the least energy that an electron has to bring for the parts at rest, with no barrier or resonance calculated, and a negative one means that the step gives out energy. Single points in PySCF, in a triple-zeta basis with diffuse functions (quadruple zeta for CCSD(T)), on ωB97X-D3(BJ) structures, with a shared spin–orbit shift and, unless the value is vertical, zero-point energy. A member may never have been made. Each ion has the lowest form that any start reached. Other isomers weren't searched for, and may lie lower. Thresholds of attachment aren't checked against measurements."], "members": [{"member": "e⁻ + SnH2Me2 → SnH2Me⁻ + CH3 (X = H)", "ωB97M-V": 1.25, "PBE0-D3(BJ)": 1.21, "r²SCAN-D4": 1.0, "B2GP-PLYP-D3(BJ)": 1.22, "CCSD(T)": 1.22}, {"member": "e⁻ + SnMe2F2 → SnMeF2⁻ + CH3 (X = F)", "ωB97M-V": 0.08, "PBE0-D3(BJ)": 0.1, "r²SCAN-D4": -0.09, "B2GP-PLYP-D3(BJ)": 0.02, "CCSD(T)": 0.09}, {"member": "e⁻ + SnMe2Cl2 → SnMeCl2⁻ + CH3 (X = Cl)", "ωB97M-V": -0.21, "PBE0-D3(BJ)": -0.21, "r²SCAN-D4": -0.4, "B2GP-PLYP-D3(BJ)": -0.29, "CCSD(T)": -0.22}, {"member": "e⁻ + SnMe2Br2 → SnMeBr2⁻ + CH3 (X = Br)", "ωB97M-V": -0.31, "PBE0-D3(BJ)": -0.32, "r²SCAN-D4": -0.51, "B2GP-PLYP-D3(BJ)": -0.39, "CCSD(T)": -0.34}, {"member": "e⁻ + SnMe2I2 → SnMeI2⁻ + CH3 (X = I)", "ωB97M-V": -0.44, "PBE0-D3(BJ)": -0.44, "r²SCAN-D4": -0.63, "B2GP-PLYP-D3(BJ)": -0.49, "CCSD(T)": -0.45}, {"member": "e⁻ + SnMe2(NH2)2 → SnMe(NH2)2⁻ + CH3 (X = NH2, amido)", "ωB97M-V": 1.04, "PBE0-D3(BJ)": 1.04, "r²SCAN-D4": 0.8, "B2GP-PLYP-D3(BJ)": 0.96, "CCSD(T)": 1.0}, {"member": "e⁻ + SnMe2(OH)2 → SnMe(OH)2⁻ + CH3 (X = OH, hydroxo)", "ωB97M-V": 0.62, "PBE0-D3(BJ)": 0.63, "r²SCAN-D4": 0.42, "B2GP-PLYP-D3(BJ)": 0.55, "CCSD(T)": 0.61}, {"member": "e⁻ + SnMe2(OMe)2 → SnMe(OMe)2⁻ + CH3 (X = OMe, methoxo)", "ωB97M-V": 0.46, "PBE0-D3(BJ)": 0.46, "r²SCAN-D4": 0.24, "B2GP-PLYP-D3(BJ)": 0.41, "CCSD(T)": 0.46}], "agreement": {"margin": 0.05, "all methods": {"on_each_member's_sign": {"agree": 7, "disagree": 1}, "on_each_pair's_order": {"agree": 28, "disagree": 0}}, "PBE0-D3(BJ) against ωB97M-V": {"on_each_member's_sign": {"agree": 8, "disagree": 0}, "on_each_pair's_order": {"agree": 28, "disagree": 0}, "mean_difference": -0.0025, "mean_absolute_difference_as_percent_of_the_mean_size": 1.8, "mean_absolute_difference_in_changes_between_members_as_percent_of_their_mean_size": 2.4}, "r²SCAN-D4 against ωB97M-V": {"on_each_member's_sign": {"agree": 7, "disagree": 1}, "on_each_pair's_order": {"agree": 28, "disagree": 0}, "mean_difference": -0.208, "mean_absolute_difference_as_percent_of_the_mean_size": 37.6, "mean_absolute_difference_in_changes_between_members_as_percent_of_their_mean_size": 4.2}, "B2GP-PLYP-D3(BJ) against ωB97M-V": {"on_each_member's_sign": {"agree": 7, "disagree": 0, "too_close_to_tell": 1}, "on_each_pair's_order": {"agree": 28, "disagree": 0}, "mean_difference": -0.0625, "mean_absolute_difference_as_percent_of_the_mean_size": 11.3, "mean_absolute_difference_in_changes_between_members_as_percent_of_their_mean_size": 2.8}, "CCSD(T) against ωB97M-V": {"on_each_member's_sign": {"agree": 8, "disagree": 0}, "on_each_pair's_order": {"agree": 28, "disagree": 0}, "mean_difference": -0.015, "mean_absolute_difference_as_percent_of_the_mean_size": 3.2, "mean_absolute_difference_in_changes_between_members_as_percent_of_their_mean_size": 2.6}}}]}